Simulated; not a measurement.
{"formula": "Ce2Ni2In", "space_group": "P4/mbm", "property": "plasma frequency and Fermi velocity", "method": {"name": "r²SCAN", "program": "The DFT code and BoltzTraP2 26.3.1", "known_error": "In our tests on 28 metals, its plasma frequencies missed the measured ones by 13% in the median and were mostly too high, most of all in the magnets Fe and FeSn, at 1.7 and 2.6 times the measured."}, "notes": ["BoltzTraP2 interpolated the bands from 672 irreducible k-points. The sums over the Fermi surface are at 300 K, without spin–orbit coupling. The plasma frequency is Drude's, unscreened. All electrons are taken to have one mean free path λ, which isn't calculated. Correlations that make electrons heavier are left out.", "Where Ce's 4f states lie at the Fermi level, their correlation can make the real velocity and plasma frequency far lower.", "The remaining notes are on the crystal's structure and ground state.", "r²SCAN leaves the 4f electron of trivalent Ce at the Fermi level, which can make an insulator a metal. A partly filled 4f shell has several states in r²SCAN, and a calculation can end in one that is up to 0.1 eV per atom above the lowest."], "structure": {"cell": {"a": 7.516, "c": 3.597}, "sites": [["Ce", "4g", 0.1722, 0.6722, 0], ["Ni", "4h", 0.3746, 0.8746, 0.5], ["In", "2b", 0, 0, 0.5]], "relaxed_in": "r²SCAN", "starting_structure": "a calculated one from the Materials Project"}, "values": {"plasma_frequency_eV": 2.6, "rms_fermi_velocity_1e5_m_per_s": 2.04, "resistivity_times_mean_free_path_1e-16_ohm_m2": 15.6, "lowest_plasma_frequency_eV": 2.4, "highest_plasma_frequency_eV": 2.96, "resistivity_times_mean_free_path_along_best_axis_1e-16_ohm_m2": 12.5, "resistivity_times_mean_free_path_along_worst_axis_1e-16_ohm_m2": 17.8}, "ground_state": {"method": "r²SCAN", "program": "dft", "energy_above_hull_meV_per_atom": 0, "magnetic_order": "none"}, "notes_on_the_results": {"notes": ["The plasma frequency is 2.40 eV in the ab plane and 2.96 along c, with a root mean square of 2.60. On their own k-mesh, these sums have 1.27 states per eV and atom at the Fermi level.", "The resistivity times λ is 17.8 × 10⁻¹⁶ Ω m² in the ab plane and 12.5 along c, with a harmonic mean of 15.6.", "The remaining notes are on the crystal's structure and ground state.", "One compound that might be among its lowest competing phases, Ce₁₁Ni₄In₉ (from the Materials Project, space group Cmmm, with 24 atoms in its primitive cell), went uncalculated, so the energy above the hull may be too low."]}, "run_times": {"this_property": ["r²SCAN single point with band energies (10 atoms, 216 k-points, bands at 48 k-points): 52 s on 4 vCPUs (AMD EPYC).", "r²SCAN single point with band energies, 6 runs (10 atoms, 216 k-points): from 20 s (bands at 117 k-points) to 51 s (bands at 672 k-points) on 16 vCPUs (AMD EPYC), summing to 3.3 min.", "BoltzTraP2, band interpolation and Boltzmann transport, 4 runs (10 atoms): from 4 s (14 bands, 48 irreducible k-points) to 8 s (15 bands, 672 irreducible k-points) on 4 vCPUs (Intel Xeon), summing to 21 s.", "Together these used 58 vCPU-minutes."]}}